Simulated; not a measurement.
{"formula": "K4Zn2SnSi", "space_group": "Amm2", "property": "relaxed structure and formation energy", "method": {"name": "r²SCAN", "program": "dft", "known_error": "On alloys and other crystals with few anions or none in our tests, it missed measured formation enthalpies by 0.05 eV per atom and volumes by 1.5% on average. Its competing phases and elements may have used any of our builds. Put on one zero, their energies agreed within 0.13 meV per atom in nine of ten, but about one magnetic run in fifty ended in another state."}, "notes": ["A learned potential took the relaxation's first steps, and DFT finished it. No distortion of lower symmetry was looked for, except any that an order of spins or orbitals brings, so the crystal may be unstable against one.", "The values with spin–orbit coupling rest on a further run, with no atom moved. All the others leave it out.", "The hull is built from a list of measured and predicted phases of these elements, in the same method. Most of those were relaxed by a learned potential and then loosely by DFT, which in a few left the potential's cell as it was.", "A label such as K1 counts that element's sites, in the structure's order.", "The formation energy is relative to bcc K, hcp Zn, grey Sn and diamond Si.", "Our list of phases has no other structure of this formula, so none was compared."], "caution": "Some of these results are doubtful; see the notes after them.", "values": {"formation_energy_eV_per_atom": -0.175, "energy_above_hull_meV_per_atom": 0, "cohesive_energy_eV_per_atom": 1.96, "band_gap_eV": 0.5, "gap_is_direct": false, "least_direct_gap_eV": 0.76, "density_g_per_cm3": 2.72, "volume_Å3_per_atom": 33.06, "magnetic_order": "none", "formation_energy_with_spin_orbit_eV_per_atom": -0.175, "band_gap_with_spin_orbit_eV": 0.5, "least_direct_gap_with_spin_orbit_eV": 0.75, "dimensions_of_bonding": 3, "is_polar": true, "nearest_neighbours_Å": {"Zn–Si": 2.34, "Zn–Sn": 2.59, "K–K": 3.49, "K–Si": 3.59}, "neighbours": {"K1": "7 K at 3.49 to 4.37 Å, 2 Zn at 3.59 Å, 2 Sn at 3.64 and 3.77 Å and 2 Si at 3.67 Å [2 more Zn at 4.18 Å]", "K2": "2 Si at 3.59 and 3.63 Å, 7 K at 3.68 to 4.30 Å, 2 Sn at 3.77 Å and 4 Zn (2 at 3.77 and 2 at 3.90 Å)", "Zn": "1 Si at 2.34 Å, 1 Sn at 2.59 Å, 1 Zn at 2.87 Å and 6 K (2 at 3.59, 2 at 3.77 and 2 at 3.90 Å) [1 more Zn at 3.38 Å]", "Sn": "2 Zn at 2.59 Å (82° apart) and 8 K (2 at 3.64 and 6 at 3.77 Å)", "Si": "2 Zn at 2.34 Å (76° apart) and 8 K (2 at 3.59, 2 at 3.63 and 4 at 3.67 Å)"}, "lowest_mixture_of_other_formulas": [{"formula": "K2ZnSi", "space_group": "Cmcm", "share_of_atoms": 0.5, "formation_energy_eV_per_atom": -0.099, "structure_is_from": "Alexandria"}, {"formula": "K2ZnSn", "space_group": "Cmcm", "share_of_atoms": 0.5, "formation_energy_eV_per_atom": -0.251, "structure_is_by_analogy": true}], "energy_above_that_mixture_meV_per_atom": -1}, "structure": {"cell": {"a": 6.256, "b": 10.652, "c": 7.938}, "sites": [["K", "4d", 0, 0.1637, 0], ["K", "4e", 0.5, 0.1729, 0.2937], ["Zn", "4c", 0.2704, 0, 0.6671], ["Sn", "2a", 0, 0, 0.4205], ["Si", "2b", 0.5, 0, 0.9002]], "relaxed_in": "r²SCAN", "before_relaxation": {"source": "a calculated one from the Open Quantum Materials Database", "space_group": "Amm2", "cell": {"a": 6.273, "b": 10.691, "c": 7.984}, "sites": [["K", "4d", 0, 0.1657, 0], ["K", "4e", 0.5, 0.1745, 0.2917], ["Zn", "4c", 0.2682, 0, 0.6645], ["Sn", "2a", 0, 0, 0.4125], ["Si", "2b", 0.5, 0, 0.9]]}}, "notes_on_the_results": {"notes": ["With a gap as narrow as this crystal's, r²SCAN can put the wrong valley lowest, as it does in Ge.", "No moments survive from a start with parallel spins.", "The band gap is indirect, from the zone-boundary point k = (0, 1, 0) to a point near k = (0, 0, 0.08). The least direct gap lies at Γ. Here k is in the reciprocal axes of the conventional cell.", "At its size, the gap in r²SCAN is typically 20 to 40% too narrow, by our tests, and can be under half the real one."]}, "run_times": {"relaxation_and_ground_state": ["The learned potential PET-MAD, first guess at the structure, which DFT may not use (8 atoms): 10 s on 4 vCPUs (AMD EPYC).", "r²SCAN single point, 4 runs (8 atoms): from 15 s (48 k-points) to 30 s (192 k-points) on 4 vCPUs (Intel Xeon), summing to 95 s.", "r²SCAN relaxation (8 atoms, 72 k-points, 5 steps): 25 s on 4 vCPUs (Intel Xeon).", "r²SCAN single point with band energies (8 atoms, 105 k-points, bands at 100 k-points): 18 s on 16 vCPUs (Intel Xeon).", "r²SCAN single point with band energies (8 atoms, 105 k-points, bands at 8 k-points): 20 s on 4 vCPUs (Intel Xeon).", "r²SCAN+SOC single point with band energies (8 atoms, 48 k-points, bands at 12 k-points): 15 s on 16 vCPUs (Intel Xeon).", "Together these used 19 vCPU-minutes."]}}